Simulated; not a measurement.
{"formula": "Ba2MgIrO6", "space_group": "Fm-3m", "property": "Mössbauer parameters", "of": {"nucleus": "193Ir"}, "method": {"name": "r²SCAN", "program": "dft", "known_error": "These runs use the DFT code's usual PAW data, as the ground state did."}, "notes": ["The hyperfine field rests on the calculated magnetic order, leaves out its orbital and dipolar parts, which can be as large, and isn't given as a value. It has hardly been tested at this nucleus, and may be several times off.", "Spin–orbit coupling is left out, which can move the gradients at and beside Ir. In our tests it moved some heavy elements' by next to nothing, and Bi's in Bi₂Se₃ by over half.", "The gradients are those of the magnetic state, whose order, uneven filling of the orbitals or slight distortion can give a site a gradient or an asymmetry that the structure's symmetry forbids.", "The gradient at Ir depends on how its open d shell is filled, which spin–orbit coupling, left out here, can change. In our tests on four salts of Fe with nearly degenerate d orbitals, the splittings were mostly 1.6 to 3 times too large.", "The remaining notes are on the crystal's structure and ground state.", "The magnetic orders were compared without spin–orbit coupling, which is strong on Ir, and can change which is lowest.", "r²SCAN can choose the wrong magnetic order, or give one to a crystal that really has none."], "caution": "The crystal's structure or ground state is in some doubt; see the notes after the results.", "values": {"sites": {"Ir": {"isomer_shift_mm_per_s": 0.76, "quadrupole_splitting_mm_per_s": 0.02, "Vzz_1e21_V_per_m2": 0.162, "asymmetry": 0, "Vzz_axis": "along ⟨100⟩ (towards a neighbouring O)", "contact_hyperfine_field_T": null}}}, "structure": {"cell": {"a": 8.08}, "sites": [["Ba", "8c", 0.25, 0.25, 0.25], ["Mg", "4a", 0, 0, 0], ["Ir", "4b", 0.5, 0.5, 0.5], ["O", "24e", 0.26, 0, 0]], "relaxed_in": "r²SCAN", "starting_structure": "a calculated one from the Alexandria database"}, "ground_state": {"method": "r²SCAN", "program": "dft", "energy_above_hull_meV_per_atom": 0, "magnetic_order": "antiferromagnetic"}, "notes_on_the_results": {"notes": ["The parameters are for atoms at rest. Velocities are for the γ ray of 73 keV. The splitting has the sign of eQVzz, for the ground level's tabulated quadrupole moment Q of +751 mb (Stone, IAEA, INDC(NDS)-0833, 2021).", "At Ir the calculation gives a contact hyperfine field of size 88.3 T.", "By Löwdin's projections in the DFT code, Ir's d orbitals hold 6.56 electrons, and dxy + dx²−y² − (dxz + dyz)/2 − dz² is 0.00, with z along the axis of Vzz. These counts move charge from anions to cations, so they compare only between sites with like neighbours, and to about 0.03 electron. A positive imbalance makes Vzz more positive, but uneven p orbitals, which aren't counted, often outweigh it.", "The isomer shift is against Ir metal, from the density at the nucleus by a straight line that is fitted to the measured shifts of 7 sites. So few sites make the known error itself unsure, and five of them are complex ions, which we calculated in salts of our own choice.", "The structure's symmetry would allow no gradient at Ir, but the magnetic order, or a distortion too slight to be shown, breaks that symmetry.", "The remaining notes are on the crystal's structure and ground state.", "Without a U, the gap in r²SCAN of a compound with moments on an open d shell can be several times too narrow."]}, "run_times": {"this_property": ["r²SCAN single point with electric field gradients (20 atoms, 150 k-points, spin-polarised): 46 s on 4 vCPUs (Intel Xeon).", "r²SCAN single point (20 atoms, 150 k-points, spin-polarised): 21 s on 16 vCPUs (AMD EPYC).", "Together these used 8.7 vCPU-minutes."]}}